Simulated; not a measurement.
{"formula": "BeSnN2", "space_group": "I-42d", "property": "elastic stiffness", "method": {"name": "r²SCAN, from the stresses under strains of about 1% with the atoms relaxed, at 0 K", "program": "dft", "known_error": "In our tests of r²SCAN on semiconductors and insulators without moments, the bulk modulus was typically 6% from the measured one (167 crystals), and the shear modulus 4%, mostly too high (57)."}, "notes": ["The constants are the independent ones, in Voigt's notation, with x along a and y in the plane of a and b.", "The first three moduli are a polycrystal's, as Hill's means of Reuss's and Voigt's bounds, and they give the sound speeds and the Debye temperature. The hydrostatic bulk modulus is a single crystal's, in the limit of zero pressure. The minimum conductivity is Cahill's estimate of what vibrations alone would carry in the same solid fully disordered, at high temperature, and isn't the crystal's.", "An elastically stable crystal can still have unstable vibrations.", "The values leave out spin–orbit coupling.", "The remaining notes are on the crystal's structure and ground state.", "The gap in r²SCAN is typically 20 to 30% too narrow, by our tests."], "caution": "The crystal's structure or ground state is in some doubt; see the notes after the results.", "structure": {"cell": {"a": 4.433, "c": 8.963}, "sites": [["Be", "4a", 0, 0, 0], ["Sn", "4b", 0, 0, 0.5], ["N", "8d", 0.1978, 0.25, 0.125]], "relaxed_in": "r²SCAN", "starting_structure": "a calculated one from the Open Quantum Materials Database"}, "values": {"bulk_modulus_GPa": 169, "shear_modulus_GPa": 101, "young_modulus_GPa": 252, "poisson_ratio": 0.25, "elastically_stable": true, "elastic_constants_GPa": {"C11": 254, "C12": 133, "C13": 123, "C33": 257, "C44": 136, "C66": 138}, "density_g_per_cm3": 5.87, "hydrostatic_bulk_modulus_GPa": 169, "bulk_modulus_bounds_GPa": [169, 169], "shear_modulus_bounds_GPa": [94.0, 108], "universal_anisotropy_index": 0.72, "bulk_over_shear_modulus": 1.68, "young_moduli_along_x_y_z_GPa": [167, 167, 179], "linear_compressibilities_along_x_y_z_per_TPa": [1.93, 1.93, 2.04], "longitudinal_sound_speed_km_per_s": 7.19, "transverse_sound_speed_km_per_s": 4.14, "mean_sound_speed_km_per_s": 4.6, "debye_temperature_K": 616, "minimum_lattice_thermal_conductivity_W_per_m_K": 1.7}, "ground_state": {"method": "r²SCAN", "program": "dft", "energy_above_hull_meV_per_atom": 85, "magnetic_order": "none"}, "notes_on_the_results": {"notes": ["The remaining notes are on the crystal's structure and ground state.", "Another structure of this formula, one built by analogy with a form of BeSiN₂, in space group Pna2_1, lies 28 meV per atom below the crystal."]}, "run_times": {"this_property": ["r²SCAN relaxation in a fixed cell for the elastic constants, 4 runs (8 atoms, 200 k-points): from 16 s to 18 s (both of those: 4 steps) on 4 vCPUs (AMD EPYC), summing to 68 s."]}}